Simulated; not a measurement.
{"formula": "Sc3MnGa5", "space_group": "Amm2", "property": "relaxed structure and formation energy", "method": {"name": "r²SCAN", "program": "dft", "known_error": "On magnetic metals in our tests, it missed measured formation enthalpies by 0.08 eV per atom and volumes by 2% on average. Its competing phases and elements may have used any of our builds. Put on one zero, their energies agreed within 0.13 meV per atom in nine of ten, but about one magnetic run in fifty ended in another state."}, "notes": ["A learned potential took the relaxation's first steps, and DFT finished it. No distortion of lower symmetry was looked for, except any that an order of spins or orbitals brings, so the crystal may be unstable against one.", "The hull is built from a list of measured and predicted phases of these elements, in the same method. Most of those were relaxed by a learned potential and then loosely by DFT, which in a few left the potential's cell as it was.", "In our tests the cohesive energies of 22 transition metals missed by 0.4 eV per atom on average, and a compound carries its elements' errors in proportion.", "The states at the Fermi level are averaged over about 0.1 eV.", "A label such as Sc1 counts that element's sites, in the structure's order.", "The formation energy is relative to hcp Sc (ferromagnetic in r²SCAN, unlike the real metal; the moments lower that metal by about 40 meV per Sc atom), antiferromagnetic δ-Mn (lower in r²SCAN than its usual form) and α-Ga.", "Our list of phases has no other structure of this formula, so none was compared.", "r²SCAN can give a metal moments that are too large, or that the real one lacks, and can choose the wrong order."], "caution": "Some of these results are doubtful; see the notes after them.", "structure": {"cell": {"a": 4.087, "b": 11.925, "c": 6.528}, "sites": [["Sc", "2a", 0, 0, 0], ["Sc", "4d", 0, 0.2105, 0.3575], ["Mn", "2b", 0.5, 0, 0.3305], ["Ga", "2a", 0, 0, 0.5594], ["Ga", "4e", 0.5, 0.1325, 0.6723], ["Ga", "4e", 0.5, 0.1582, 0.0668]], "relaxed_in": "r²SCAN", "before_relaxation": {"source": "a guess, made by putting other elements into another crystal's structure, and relaxing or resizing it with learned potentials", "space_group": "Amm2", "cell": {"a": 4.119, "b": 12.003, "c": 6.493}, "sites": [["Sc", "2a", 0, 0, 0], ["Sc", "4d", 0, 0.2077, 0.3658], ["Mn", "2b", 0.5, 0, 0.3384], ["Ga", "2a", 0, 0, 0.5648], ["Ga", "4e", 0.5, 0.1347, 0.6774], ["Ga", "4e", 0.5, 0.157, 0.0721]]}}, "values": {"formation_energy_eV_per_atom": -0.571, "energy_above_hull_meV_per_atom": 19, "cohesive_energy_eV_per_atom": 3.85, "band_gap_eV": 0.0, "states_at_fermi_level_per_eV_per_atom": 0.57, "unenhanced_sommerfeld_coefficient_mJ_per_K2_per_mol_of_atoms": 1.33, "density_g_per_cm3": 5.62, "volume_Å3_per_atom": 17.67, "magnetic_order": "antiferromagnetic", "kind_of_order_is_decided_in_this_method": false, "net_moment_μB_per_formula_unit": 0.0, "dimensions_of_bonding": 3, "is_polar": true, "nearest_neighbours_Å": {"Mn–Ga": 2.53, "Ga–Ga": 2.59, "Sc–Ga": 2.81}, "neighbours": {"Sc1": "9 Ga (4 at 2.81, 1 at 2.88 and 4 at 3.35 Å), 2 Mn at 2.97 Å and 4 Sc (2 at 3.43 and 2 at 3.58 Å)", "Sc2": "9 Ga at 2.83 to 3.04 Å, 2 Mn at 3.24 Å and 4 Sc (2 at 3.40, 1 at 3.43 and 1 at 3.58 Å)", "Mn": "6 Ga (2 at 2.53, 2 at 2.55 and 2 at 2.73 Å) and 6 Sc (2 at 2.97 and 4 at 3.24 Å)", "Ga1": "2 Mn at 2.53 Å, 4 Ga at 2.69 Å and 3 Sc (2 at 2.83 and 1 at 2.88 Å)", "Ga2": "5 Ga (2 at 2.59, 2 at 2.69 and 1 at 3.16 Å), 1 Mn at 2.73 Å and 6 Sc (2 at 3.02, 2 at 3.04 and 2 at 3.35 Å)", "Ga3": "1 Mn at 2.55 Å, 2 Ga at 2.59 Å and 6 Sc (2 at 2.81, 2 at 2.86 and 2 at 2.91 Å)"}, "lowest_mixture_of_other_formulas": [{"formula": "Sc3Ga5", "space_group": "Pnma", "share_of_atoms": 0.79, "formation_energy_eV_per_atom": -0.655, "structure_is_from": "the Materials Project"}, {"formula": "ScMnGa", "space_group": "P-62m", "share_of_atoms": 0.111, "formation_energy_eV_per_atom": -0.494, "structure_is_from": "our own calculations"}, {"formula": "Mn3Ga", "space_group": "I4/mmm", "share_of_atoms": 0.099, "formation_energy_eV_per_atom": -0.172, "structure_is_from": "the Materials Project"}], "energy_above_that_mixture_meV_per_atom": 19}, "notes_on_the_results": {"notes": ["The relaxed crystal is itself among the listed phases, one built by analogy with a form of Sc₃CoGa₅.", "The magnetic order is undecided, since the lowest states are too close to rank with confidence."]}, "run_times": {"relaxation_and_ground_state": ["The learned potential PET-OMat, first guess at the structure, which DFT may not use (9 atoms): 11 s on 4 vCPUs (AMD EPYC).", "r²SCAN single point, 4 runs (9 atoms, spin-polarised): from 12 s (60 k-points) to 29 s (360 k-points, light settings) on 4 vCPUs (AMD EPYC), summing to 92 s.", "r²SCAN single point, 13 runs (spin-polarised): from 11 s (9 atoms, 448 k-points, light settings) to 66 s (36 atoms, 112 k-points, light settings) on 16 vCPUs, summing to 6.0 min.", "r²SCAN relaxation, 3 runs (spin-polarised): from 19 s (9 atoms, 240 k-points, 5 steps) to 45 s (18 atoms, 120 k-points, 5 steps) on 16 vCPUs (AMD EPYC), summing to 96 s.", "r²SCAN single point with band energies (18 atoms, 320 k-points, bands at 207 k-points, spin-polarised): 92 s on 16 vCPUs (AMD EPYC).", "Together these used 2.5 vCPU-hours."]}}